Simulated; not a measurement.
{"formula": "RbFeMo2O8", "space_group": "P-3m1", "property": "electric field gradients and quadrupole couplings", "method": {"name": "r²SCAN+U (U = 2.5 eV on Fe and 2.7 eV on Mo)", "program": "dft", "known_error": "In our tests on 74 crystals, none a known magnet or with a U, 83 quadrupole couplings lay typically 10% from the measured ones, but small ones can be far off, and in four salts with nearly degenerate d orbitals Fe's Mössbauer splittings were mostly 1.6 to 3 times too large."}, "notes": ["The gradients are for atoms at rest. Vzz is the tensor's principal value of largest size. A coupling is the size of eQVzz/h, for the isotope's tabulated quadrupole moment Q (Stone, IAEA, INDC(NDS)-0833, 2021). A site's number counts its element's sites in the structure's order.", "The gradients are those of the magnetic state, whose order, uneven filling of the orbitals or slight distortion can give a site a gradient or an asymmetry that the structure's symmetry forbids. Where it makes a site's atoms differ, the largest is given. An NQR line leaves out the hyperfine field of that order, which would split it.", "The remaining notes are on the crystal's structure and ground state.", "In our tests on oxides, the gap in r²SCAN with a U missed measured ones by 0.5 eV on average, and was about as often too wide as too narrow.", "r²SCAN+U can choose the wrong magnetic order, or give one to a crystal that really has none."], "caution": "The crystal's structure or ground state is in some doubt; see the notes after the results.", "values": {"sites": {"Rb": {"Vzz_1e21_V_per_m2": -4.64, "asymmetry": 0.0, "Vzz_axis": "along c", "isotope": "87Rb", "quadrupole_coupling_size_MHz": 15.0, "highest_NQR_line_MHz": 7.49}, "Fe": {"Vzz_1e21_V_per_m2": -0.6, "asymmetry": 0.02}, "Mo": {"Vzz_1e21_V_per_m2": 1.93, "asymmetry": 0.01, "isotope": "95Mo", "quadrupole_coupling_size_MHz": 1.03, "highest_NQR_line_MHz": 0.308}, "O1": {"Vzz_1e21_V_per_m2": 0.99, "asymmetry": 0.01, "isotope": "17O", "quadrupole_coupling_size_MHz": 0.61, "highest_NQR_line_MHz": 0.183}, "O2": {"Vzz_1e21_V_per_m2": 4.41, "asymmetry": 0.26, "isotope": "17O", "quadrupole_coupling_size_MHz": 2.73, "highest_NQR_line_MHz": 0.808}}}, "structure": {"cell": {"a": 5.708, "c": 7.472}, "sites": [["Rb", "1a", 0, 0, 0], ["Fe", "1b", 0, 0, 0.5], ["Mo", "2d", "1/3", "2/3", 0.2673], ["O", "2d", "1/3", "2/3", 0.0368], ["O", "6i", 0.1623, 0.8377, 0.3413]], "relaxed_in": "r²SCAN+U (U = 2.5 eV on Fe and 2.7 eV on Mo)", "starting_structure": "a calculated one from the Materials Project"}, "ground_state": {"method": "r²SCAN+U", "program": "dft", "energy_above_hull_meV_per_atom": 0, "magnetic_order": "antiferromagnetic", "kind_of_order_is_decided_in_this_method": false}, "notes_on_the_results": {"notes": ["The remaining notes are on the crystal's structure and ground state.", "The magnetic order is undecided, since the lowest states are too close to rank with confidence.", "The gap depends on the order: in r²SCAN+U and on the same k-points, another state, with a net moment of 5.0 μB per formula unit, has a gap that is 0.22 eV narrower."]}, "run_times": {"this_property": ["r²SCAN+U single point with electric field gradients (24 atoms, 144 k-points, spin-polarised): 45 s on 16 vCPUs (AMD EPYC)."]}}